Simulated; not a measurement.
{"formula": "V3WIr4", "space_group": "Pmmm", "property": "electric field gradients and quadrupole couplings", "method": {"name": "r²SCAN", "program": "dft", "known_error": "These runs use the DFT code's usual PAW data, as the ground state did."}, "notes": ["The gradients are for atoms at rest. Vzz is the tensor's principal value of largest size. A coupling is the size of eQVzz/h, for the isotope's tabulated quadrupole moment Q (Stone, IAEA, INDC(NDS)-0833, 2021). A site's number counts its element's sites in the structure's order.", "Spin–orbit coupling is left out, which can move the gradients at and beside W and Ir. In our tests it moved some heavy elements' by next to nothing, and Bi's in Bi₂Se₃ by over half.", "We haven't compared a gradient at W with measurement, so the known error doesn't cover it.", "The gradients are those of the magnetic state, whose order, uneven filling of the orbitals or slight distortion can give a site a gradient or an asymmetry that the structure's symmetry forbids. Where it makes a site's atoms differ, the largest is given. An NQR line leaves out the hyperfine field of that order, which would split it."], "caution": "Some of these results are doubtful; see the notes after them.", "values": {"sites": {"V1": {"Vzz_1e21_V_per_m2": 1.2, "asymmetry": 0.37, "isotope": "51V", "quadrupole_coupling_size_MHz": 1.51, "highest_NQR_line_MHz": 0.318}, "V2": {"Vzz_1e21_V_per_m2": 1.78, "asymmetry": 0.02, "isotope": "51V", "quadrupole_coupling_size_MHz": 2.23, "highest_NQR_line_MHz": 0.479}, "W": {"Vzz_1e21_V_per_m2": 1.85, "asymmetry": 0.22}, "Ir1": {"Vzz_1e21_V_per_m2": 11.6, "asymmetry": 0.11, "Vzz_axis": "along a", "isotope": "191Ir", "quadrupole_coupling_size_MHz": 228, "highest_NQR_line_MHz": 114}, "Ir2": {"Vzz_1e21_V_per_m2": -3.88, "asymmetry": 0.81, "Vzz_axis": "along b", "isotope": "191Ir", "quadrupole_coupling_size_MHz": 76.5, "highest_NQR_line_MHz": 42.2}, "Ir3": {"Vzz_1e21_V_per_m2": 7.72, "asymmetry": 0.25, "Vzz_axis": "along a", "isotope": "191Ir", "quadrupole_coupling_size_MHz": 152, "highest_NQR_line_MHz": 77.0}}}, "structure": {"cell": {"a": 3.73, "b": 3.886, "c": 7.732}, "sites": [["V", "1a", 0, 0, 0], ["V", "2r", 0, 0.5, 0.2489], ["W", "1c", 0, 0, 0.5], ["Ir", "1f", 0.5, 0.5, 0], ["Ir", "1h", 0.5, 0.5, 0.5], ["Ir", "2s", 0.5, 0, 0.2477]], "relaxed_in": "r²SCAN", "starting_structure": "a calculated one from the Alexandria database"}, "ground_state": {"method": "r²SCAN", "program": "dft", "energy_above_hull_meV_per_atom": 50, "magnetic_order": "antiferromagnetic"}, "notes_on_the_results": {"notes": ["By Löwdin's projections in the DFT code, Ir1's d orbitals hold 7.94 electrons, and dxy + dx²−y² − (dxz + dyz)/2 − dz² is −0.02, with z along the axis of Vzz; Ir2's d orbitals hold 7.91 electrons, and dxy + dx²−y² − (dxz + dyz)/2 − dz² is +0.03, with z along the axis of Vzz; Ir3's d orbitals hold 7.92 electrons, and dxy + dx²−y² − (dxz + dyz)/2 − dz² is −0.01, with z along the axis of Vzz. These counts move charge from anions to cations, so they compare only between sites with like neighbours, and to about 0.03 electron. A positive imbalance makes Vzz more positive, but uneven p orbitals, which aren't counted, often outweigh it.", "The gradient at Ir1, Ir2 and Ir3 is less sure than the known error says.", "At V1, V2 and W, a coarser mesh of k-points may change the gradient by up to a quarter, or by 0.04 × 10²¹ V/m² where it is small.", "Where the asymmetry is near 1, Vzz's sign and axis say little.", "The remaining notes are on the crystal's structure and ground state.", "DFT often gives a metal weak moments that the real one lacks, so this one's may not be real."]}, "run_times": {"this_property": ["r²SCAN single point with electric field gradients (16 atoms, 858 k-points, spin-polarised): 3.4 min on 16 vCPUs (Intel Xeon).", "r²SCAN single point with electric field gradients on a coarser k-mesh as a check (16 atoms, 392 k-points, spin-polarised): 2.1 min on 16 vCPUs (Intel Xeon).", "r²SCAN single point (16 atoms, 400 k-points, spin-polarised): 77 s on 16 vCPUs (Intel Xeon).", "Together these used 1.8 vCPU-hours."]}}